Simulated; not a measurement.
{"formula": "TiRu3Ga2", "space_group": "P4/mmm", "property": "orbital make-up of the electronic states", "method": {"name": "r²SCAN, with Löwdin's projections of the states", "program": "our DFT code", "known_error": "In our tests on 61 crystals, our DFT code and VASP agreed within 0.05 eV on a centre and 1 point on a share nine times in ten, but another choice of orbitals often changes a share by 10 to 60% of itself, and typically moves a centre by 0.1 eV, or by 0.3 for an early metal's d and 0.7 for a metal's p."}, "notes": ["Our DFT code projects the states on free atoms' orbitals, made orthogonal by Löwdin's method, and our own script averages over energy, so counts and shares are approximate.", "A shell's centre is the mean energy of the middle 80% of its filled states, over all its element's atoms, and its marks are the means around their 10% and 90% points. Its count includes its share of the bonds, so a formally empty shell has one too.", "Energies are from the Fermi level, and states are counted down to −12 eV, or −17 for Ti 3d, Ga 4s and Ga 4p. A shell may have gaps between its marks, so its centre is a mean and needn't be a level. Weight in a distant band can pull a mark far out, and the centre too.", "Densities of states are of both spins, and are converged to about 5%, except beside narrow peaks and in dips. Those at the Fermi level are averaged over about 0.1 eV, so beside a steep edge they take in its tail.", "The rest of the states lies in shells that aren't named, such as most elements' outer s, or in no orbital, as between the atoms. Most metals' empty p shells aren't projected on, so their neighbours' counts and shares take in part of that weight."], "structure": {"cell": {"a": 3.043, "c": 8.937}, "sites": [["Ti", "1a", 0, 0, 0], ["Ru", "1d", 0.5, 0.5, 0.5], ["Ru", "2h", 0.5, 0.5, 0.169], ["Ga", "2g", 0, 0, 0.3351]], "relaxed_in": "r²SCAN", "starting_structure": "a calculated one from the Alexandria database"}, "values": {"filled_shells": {"Ti 3d": {"electrons_per_atom": 2.7, "centre_eV": -2.36, "lower_mark_eV": -4.1, "upper_mark_eV": -0.9}, "Ru 4d": {"electrons_per_atom": 7.4, "centre_eV": -2.2, "lower_mark_eV": -4.5, "upper_mark_eV": -0.5}, "Ga 4s": {"electrons_per_atom": 1.0, "centre_eV": -7.35, "lower_mark_eV": -9.3, "upper_mark_eV": -3.7}, "Ga 4p": {"electrons_per_atom": 2.1, "centre_eV": -3.78, "lower_mark_eV": -7.6, "upper_mark_eV": -1.0}}, "states_at_the_fermi_level_per_eV_per_atom": 0.65, "mean_states_per_eV_per_atom_in_ranges_from_the_fermi_level": {"−1.5 to 0 eV": 1.1, "−0.3 to 0 eV": 0.75, "0 to 0.3 eV": 0.42, "0 to 1.5 eV": 0.29}, "shares_at_the_fermi_level_percent": {"Ru 4d": 80, "Ga 4p": 7, "Ti 3d": 6, "Ga 4s": 1, "the rest": 6}, "states_at_the_fermi_level_per_eV_per_atom_of_its_element": {"Ti 3d": 0.22, "Ru 4d": 1.05, "Ga 4s": 0.011, "Ga 4p": 0.14}}, "ground_state": {"method": "r²SCAN", "program": "our DFT code", "energy_above_hull_meV_per_atom": 34, "magnetic_order": "none"}, "notes_on_the_results": {"notes": ["Within 1.5 eV of the Fermi level the density of states, per eV and atom and averaged over about 0.1 eV, is highest (1.36) at −0.65 eV. Within 1.5 eV of the Fermi level it is lowest (0.11) at +1.05 eV."]}, "run_times": {"this_property": ["Our DFT code, r²SCAN single point with density of states (6 atoms, 576 k-points, 3,872-point k-mesh for the density of states): 37 s on 4 vCPUs (AMD EPYC)."]}}